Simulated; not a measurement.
{"formula": "Mg9InAl2", "space_group": "P4/mmm", "property": "Bader charges", "method": {"name": "r²SCAN, with Bader's analysis of the density", "program": "our DFT code", "known_error": "In our tests on over 100 crystals, our DFT code's and VASP's mean charges of an element differed by 0.01 e in the median, and by about 0.3 e at most, in perchlorates, where our DFT code's match a calculation with all the electrons."}, "notes": ["Sites are numbered by element in the order of the structure's list, and are given only where an element's atoms differ by 0.05 e or more.", "A Bader charge is not an oxidation state: in a salt it's usually smaller, and in an alloy it also counts how the atoms share the space.", "Our own script averages the atoms' charges, and gives any maximum of the density on a bond between two like atoms of a non-metal or metalloid to those atoms.", "Electrons between the atoms, as in an electride, count as an atom's unless the density has a maximum there."], "values": {"mean_charges_e": {"Mg": 1.19, "In": -3.16, "Al": -3.79}, "charges_of_unlike_sites_e": {"Mg1": 1.15, "Mg2": 1.22, "Mg3": 1.22, "Mg4": 1.18}, "mean_basin_volumes_Å3": {"Mg": 10.0, "In": 53.2, "Al": 55.5}}, "structure": {"cell": {"a": 4.388, "c": 13.198}, "sites": [["Mg", "1a", 0, 0, 0], ["Mg", "2e", 0, 0.5, 0.5], ["Mg", "2g", 0, 0, 0.336], ["Mg", "4i", 0, 0.5, 0.173], ["In", "1c", 0.5, 0.5, 0], ["Al", "2h", 0.5, 0.5, 0.3357]], "relaxed_in": "r²SCAN", "starting_structure": "a calculated one from the Alexandria database"}, "ground_state": {"method": "r²SCAN", "program": "our DFT code", "energy_above_hull_meV_per_atom": 17, "magnetic_order": "none"}, "run_times": {"this_property": ["Our DFT code, r²SCAN single point with Bader charges (12 atoms, 384 k-points): 31 s on 4 vCPUs (AMD EPYC)."]}}